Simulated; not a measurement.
{"formula": "C12H16NiO2S8", "space_group": "P-1", "property": "effective masses", "method": {"name": "r²SCAN+rVV10 without spin–orbit coupling or phonons, as the bare bands' conductivity masses, averaged over each edge's carriers at 300 K", "program": "The DFT code and BoltzTraP2 26.3.1", "known_error": "We have no test on crystals of molecules or on bands as narrow as its electrons', whose masses depend strongly on the functional, and whose real carriers often hop as small polarons."}, "notes": ["A carrier's mass is the harmonic mean over directions.", "The distance to the next band is the least at one k-point, among the states within 0.1 eV of the edge.", "A density-of-states mass gives the effective density of states at 300 K, and can lie under the conductivity mass where a band isn't parabolic."], "caution": "The crystal's structure or ground state is in some doubt; see the notes after the results.", "values": {"electron_mass_mₑ": 4.7, "electron_masses_by_direction_mₑ": {"at 17° from [101]": 2.4, "at 8° from [10−1]": 7.5, "at 9° from the normal to the ac plane": 12}, "electron_density_of_states_mass_mₑ": 4.0, "effective_density_of_conduction_states_at_300_K_per_cm3": 2e+20, "conduction_bottom_at": "Γ", "distance_to_the_next_conduction_band_eV": 1.5, "hole_mass_mₑ": 2.2, "hole_masses_by_direction_mₑ": {"at 3° from [101]": 0.78, "at 17° from [10−1]": 15, "at 13° from the normal to the ac plane": 30}, "hole_density_of_states_mass_mₑ": 4.6, "effective_density_of_valence_states_at_300_K_per_cm3": 2.5e+20, "valence_top_at": "Γ", "distance_to_the_next_valence_band_eV": 0.09}, "structure": {"cell": {"a": 7.586, "b": 7.965, "c": 8.769, "alpha": 97.57, "beta": 113.76, "gamma": 99.7}, "sites": [["Ni", "1a", 0, 0, 0], ["H", "2i", 0.2033, 0.206, 0.5185], ["H", "2i", 0.2399, 0.9162, 0.5548], ["H", "2i", 0.253, 0.7587, 0.6816], ["H", "2i", 0.3419, 0.4013, 0.802], ["H", "2i", 0.3659, 0.3973, 0.5258], ["H", "2i", 0.4108, 0.083, 0.2844], ["H", "2i", 0.43, 0.2102, 0.8223], ["H", "2i", 0.4613, 0.3131, 0.3494], ["C", "2i", 0.0959, 0.735, 0.2249], ["C", "2i", 0.1752, 0.6942, 0.1105], ["C", "2i", 0.2799, 0.7931, 0.5749], ["C", "2i", 0.3603, 0.2791, 0.5769], ["C", "2i", 0.4339, 0.3259, 0.7684], ["C", "2i", 0.4949, 0.8038, 0.6102], ["O", "2i", 0.4784, 0.1772, 0.5378], ["S", "2i", 0.0202, 0.0984, 0.7931], ["S", "2i", 0.1079, 0.6228, 0.3868], ["S", "2i", 0.1456, 0.8079, 0.9543], ["S", "2i", 0.313, 0.5358, 0.1198]], "relaxed_in": "r²SCAN+rVV10", "starting_structure": "a measured one from the Crystallography Open Database"}, "ground_state": {"method": "r²SCAN+rVV10", "program": "dft", "energy_above_hull_meV_per_atom": 202, "magnetic_order": "none"}, "notes_on_the_results": {"notes": ["The remaining notes are on the crystal's structure and ground state.", "In our tests on crystals of molecules, so narrow a gap in r²SCAN+rVV10 was typically 40 to 50% narrower than HSE06's."]}, "run_times": {"this_property": ["r²SCAN+rVV10 single point with band energies, 5 runs (39 atoms, 48 k-points): from 17 s (bands at 71 k-points) to 39 s (bands at 320 k-points) on 16 vCPUs (AMD EPYC), summing to 2.4 min.", "BoltzTraP2, band interpolation and Boltzmann transport (39 atoms, 4 bands, 595 irreducible k-points): 7 s on 4 vCPUs (AMD EPYC).", "Together these used 38 vCPU-minutes."]}}